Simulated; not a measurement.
{"what": "the Zn 2p and O 1s XPS lines at a defect", "defect": "Zn in place of Al", "place": "5.2 Å into the amorphous Al₂O₃ from interface 1, amorphous InGaZn₄O₇ under amorphous Al₂O₃", "stack": "amorphous Al₂O₃ on amorphous InGaZn₄O₇", "series": ["XPS lines: Zn on the Al site of amorphous Al₂O₃ in a stack of amorphous Al₂O₃ on amorphous InGaZn₄O₇, by its depth at interface 1, amorphous InGaZn₄O₇ under amorphous Al₂O₃"], "model": "The clean cell has 273 atoms and is 11.0 × 11.0 Å in the plane. It repeats 14 Å of amorphous InGaZn₄O₇ and 11 Å of amorphous Al₂O₃, with no vacuum. The periodic stack has 14 Å of amorphous InGaZn₄O₇ and 11 Å of amorphous Al₂O₃, with two abrupt interfaces and no hydrogen. Both glasses were melted and quenched together, with walls to keep their cations from mixing, on the learned potential NEP89, and then annealed on the learned potential PET-MAD, while a restraint kept the layers from polarising along the normal. This one was chosen from 10 that r²SCAN relaxed, by their energies, gaps, built-in fields and odd coordinations. r²SCAN aged it by keeping whichever of 490 local disturbances lowered it, and relaxed its atoms and its period at a fixed area. The disorder of so small a cell leaves a built-in field of about 0.6 V/nm in the amorphous Al₂O₃, in r²SCAN. It is one model of many possible local structures.", "method": "XPS binding energies by ΔSCF in VASP 6.6.1, with plane waves to 420 eV and PAW potentials, in the screened hybrid HSE06, the meta-GGA r²SCAN and the GGA PBEsol, each self-consistent. A binding energy is the total energy with one core electron taken from one atom, less the ground state's, with the atoms held. The valence electrons relax about the hole. The hole is spherical and has no spin, and the other core electrons are frozen, so there are no multiplets, spin–orbit splittings, satellites or widths. The structures were relaxed beforehand in our DFT code's HSE06. The runs have the one k-point (¼, ¼, ¼). The electron leaves the cell, and the hole's periodic images are removed by this study's own solution of Komsa and Pasquarello's model, with the layers' calculated optical permittivities. That leaves a lone hole at its nearest interface, with the thick layer on each side going on for ever, and with any layer of under 8.5 Å between them as it is. No layer has free carriers. The defect has the lowest form that a search found near its site, from starts that were built by rule or proposed by learned potentials. It's named as it was built, and its bonds show what it became. Only a few of the added and near atoms have a hole. Most near ones were picked for a bond to an added atom or for the largest change of their potential in our DFT code, so they aren't typical. Each charge has the spin that a search for lower electronic states found in our DFT code, and keeps it with the hole. Of the charges that stayed at the defect, those given are up to three that HSE06 has lowest as the Fermi level crosses the upper half of the gap of amorphous InGaZn₄O₇, with the one at its top, and the neutral one of a bare O vacancy. None under −4 was tried, and those over +4 only for some impurities and added protons. The defect's own images are removed by that model too, with static permittivities, and its cell is lined up with the clean stack at the far atoms. The PAW files are Al_GW, Ga_d, In_d, O and Zn. VASP's warning from BRMIX comes once, as a charged cell's run starts from neutral atoms' densities, and is harmless there. Where mixing didn't settle, a run went on by direct minimisation, and any error from FEXCP is that first try's.", "known_errors": "Against measurements, this study's HSE06 values (r²SCAN's at metals) were off on average by 0.32 eV (28.4%) in 55 shifts of atoms at interfaces or defects (with the right sign in 50 of the 51 of 0.3 eV or more), 0.33 eV (12.1%) in 16 shifts between layers (with the right sign in 16 of the 16 of 0.3 eV or more) and 0.42 eV (42% of a typical shift of 1 eV) in 38 lines counted from another element's or from a metal's Fermi level. Our marks are 25% with nine right signs in ten for each of the first two groups, and 0.5 eV for the third. By those, the first misses. Without GeO₂'s values, whose miss led us to change Ge's PAW file, the first group was 0.29 eV (26.6%) off, and the first misses. 49 more measured values have no calculated one. A measured peak's assignment to a bonding is itself often inferred, and some were measured on another shell, as Ga's and Ge's 3d. Of the shifts in the first two groups, O's 12 were 0.50 eV (32.1%) off. As a test of the frozen core, HSE06's shifts between gas molecules were set against all-electron ΔSCF in PySCF: Zn 2p was, on average over 2 shifts, 0.07 eV (5%) too small; O 1s was, on average over 15 shifts, 0.02 eV (1%) off. In r²SCAN, a cell of twice the area moved six shifts in three clean stacks by up to 0.04 eV (4% of a shift of 1 eV), and a 4 × 4 mesh of k-points by up to 0.01. A shift between two layers includes this model's interface dipole. Its error can only be judged from the band offsets, which have the functional's own error too. Over this study's defects the size checks average 0.02, 0.03 and 0.07 eV at charges 0, ±1 and ±2 (about 9, 3 and 6% of the initial-state changes), though far-reaching forms have none. At ±3 and ±4, where few have one, the correction for the defect's images averages 0.4 eV (25%). No higher charge has one, so those are the least sure. ", "conventions": "A shift is positive where the binding energy is higher, and counts from a layer's mean line in the clean stack: Zn 2p and O 1s from that of the amorphous InGaZn₄O₇ and O 1s from that of the amorphous Al₂O₃. A mean line is that of the layer's regular inner atoms, with their mean initial state and the mean screening of up to three of them. A shift's initial-state part is that of the core's Kohn–Sham level in the ground state, and its final-state part is the rest, which comes from how the hole is screened. Where both layers have an element, each atom's shift counts from the layer in which it lies. No shift between the two layers is given, since this model's interface dipole is probably far from a real stack's. Each binding energy is calculated as a difference from the same line in a gas, and put on an absolute scale by the measured Zn 2p₃/₂ at 1029.1 eV in Zn (as given in J. Chem. Phys., 68, 696, 1978) and O 1s at 539.9 eV in H₂O (as given in Huang, J. Chem. Theory Comput., 20, 7990, 2024). A shift uses no measured value. The valence edge of amorphous InGaZn₄O₇ is its bulk's, at the layer's middle in the clean stack, in each functional's own bands, and a crystal's includes spin–orbit coupling. Its distance from this cell's last filled level is our DFT code's, with r²SCAN's for PBEsol. A measurement from the Fermi level is higher by that level's height over the edge. An IAO charge is an atom's charge in our DFT code's intrinsic atomic orbitals, in HSE06, without the hole. Atoms keep their numbers in the clean stack. A depth counts from the plane that divides two layers, which an interface's own atoms can lie on either side of. Interface 1 is amorphous InGaZn₄O₇ under amorphous Al₂O₃. Interface 2 is amorphous InGaZn₄O₇ over amorphous Al₂O₃. Added atoms follow the last. A change is an atom's binding energy with the defect, less its own in the clean stack. Places in Å count from the defect's centre, with z across the layers. A size check is what a cell of twice the area, relaxed again, would add to a line's initial-state part, going by the potential at that atom in our DFT code's HSE06. The values don't include it.", "mean_lines_of_the_clean_stack": [{"line": "Zn 2p", "layer": "amorphous InGaZn₄O₇", "inner_atoms": 23, "of_which_a_hole_counts_in_the_mean": 3, "shift_eV": "the zero", "Zn 2p₃/₂ binding energy from the valence edge of amorphous InGaZn₄O₇, eV": {"HSE06": 1019.21, "r²SCAN": 1019.88, "PBEsol": 1019.96}, "standard_deviation_of_their_initial_state_shifts_in_PBEsol_eV": 0.23, "slope_of_the_layer's_initial_state_shifts_along_z_in_PBEsol_eV_per_nm": -0.35, "part of the line that is screening by the other layers, in the continuum model, eV": 0.03}, {"line": "O 1s", "layer": "amorphous InGaZn₄O₇", "inner_atoms": 42, "of_which_a_hole_counts_in_the_mean": 3, "shift_eV": "the zero", "O 1s binding energy from the valence edge of amorphous InGaZn₄O₇, eV": {"HSE06": 527.95, "r²SCAN": 528.76, "PBEsol": 529.07}, "standard_deviation_of_their_initial_state_shifts_in_PBEsol_eV": 0.35, "slope_of_the_layer's_initial_state_shifts_along_z_in_PBEsol_eV_per_nm": -0.35, "part of the line that is screening by the other layers, in the continuum model, eV": 0.03}, {"line": "O 1s", "layer": "amorphous Al₂O₃", "inner_atoms": 34, "of_which_a_hole_counts_in_the_mean": 3, "shift_eV": "the zero", "standard_deviation_of_their_initial_state_shifts_in_PBEsol_eV": 0.35, "slope_of_the_layer's_initial_state_shifts_along_z_in_PBEsol_eV_per_nm": 0.39, "part of the line that is screening by the other layers, in the continuum model, eV": -0.05}], "the_same_atoms_in_the_clean_stack": [{"atom": "O220", "place": "3.8 Å into the amorphous Al₂O₃ from interface 1", "bonds_angstrom": {"Al160": 1.77, "Al162": 1.779, "Al179": 1.779}, "bond_angles_degrees": [112, 115, 132], "iao_charge": -0.9, "O 1s shift, eV": {"HSE06": 0.6, "r²SCAN": 0.6, "PBEsol": 0.57}, "parts_of_PBEsol's_shift_eV": {"initial_state": 0.33, "final_state": 0.24}}, {"atom": "O250", "place": "5.2 Å into the amorphous Al₂O₃ from interface 1", "bonds_angstrom": {"Al160": 1.773, "Al190": 1.852, "Al174": 1.893}, "bond_angles_degrees": [111, 123, 125], "iao_charge": -0.88, "O 1s shift, eV": {"HSE06": 0.46, "r²SCAN": 0.45, "PBEsol": 0.43}, "parts_of_PBEsol's_shift_eV": {"initial_state": 0.46, "final_state": -0.03}}], "with_the_defect": [{"charge": "−1", "net_spin_moment_mu_B": 0, "place": "5.2 Å into the amorphous Al₂O₃ from interface 1", "new_bonds_angstrom": {"O127–Al187": 2.04, "O134–Zn274": 2.0, "O220–Zn274": 1.94, "O250–Zn274": 1.92, "O268–Zn274": 1.97}, "broken_bonds_angstrom": {"O127–Al182": 3.09}, "atoms_with_a_hole": [{"atom": "Zn274", "which": "added", "place": "5.2 Å into the amorphous Al₂O₃ from interface 1", "bonds_angstrom": {"O250": 1.917, "O220": 1.942, "O268": 1.974, "O134": 1.998}, "iao_charge": 1.56, "Zn 2p₃/₂ binding energy on a scale that puts the mean O 1s line of the amorphous Al₂O₃ at 531 eV, eV": {"HSE06": 1021.45, "r²SCAN": 1021.31, "PBEsol": 1021.21}, "size_check_eV": -0.03}, {"atom": "O220", "which": "bonded to the added Zn", "place": "3.7 Å into the amorphous Al₂O₃ from interface 1", "bonds_angstrom": {"Al162": 1.73, "Al179": 1.731, "Zn274": 1.942}, "bond_angles_degrees": [109, 110, 141], "iao_charge": -1.01, "O 1s shift, eV": {"HSE06": -0.7, "r²SCAN": -0.68, "PBEsol": -0.62}, "parts_of_PBEsol's_shift_eV": {"initial_state": -0.6, "final_state": -0.02}, "change_eV": {"HSE06": -1.3, "r²SCAN": -1.28, "PBEsol": -1.19}, "parts_of_PBEsol's_change_eV": {"initial_state": -0.93, "final_state": -0.26}, "size_check_eV": -0.01}, {"atom": "O250", "which": "bonded to the added Zn", "place": "5.2 Å into the amorphous Al₂O₃ from interface 1", "bonds_angstrom": {"Al190": 1.791, "Al174": 1.807, "Zn274": 1.917}, "bond_angles_degrees": [117, 118, 120], "iao_charge": -1.0, "O 1s shift, eV": {"HSE06": -0.69, "r²SCAN": -0.69, "PBEsol": -0.61}, "parts_of_PBEsol's_shift_eV": {"initial_state": -0.4, "final_state": -0.21}, "change_eV": {"HSE06": -1.15, "r²SCAN": -1.14, "PBEsol": -1.04}, "parts_of_PBEsol's_change_eV": {"initial_state": -0.86, "final_state": -0.18}, "size_check_eV": -0.02}], "near_atoms_angstrom": {"Zn274": [0.0, 0.0, 0.0], "O250": [1.91, -0.18, -0.03], "O220": [-0.1, 1.24, -1.49], "O268": [-1.16, -0.19, 1.59], "O134": [-1.31, -1.33, -0.7], "Al182": [-2.29, -1.17, 0.74], "O199": [0.53, 2.69, 0.8], "Al179": [-1.76, 1.64, -1.77], "Al162": [1.46, 1.4, -2.22], "Al190": [2.75, -0.05, 1.55], "Al174": [2.7, -1.14, -1.34], "O272": [1.9, -1.41, 2.3], "O213": [1.98, -0.21, -2.79], "Al171": [1.62, -2.76, 1.23], "Al193": [0.84, 2.2, 2.53], "O137": [-2.65, 0.28, -2.24], "O256": [-2.33, 2.57, -0.38]}, "PBEsol's initial-state changes of the near atoms' lines, with no hole, eV": {"O250 1s": -0.86, "O220 1s": -0.93, "O268 1s": -0.6, "O134 1s": -0.63, "Al182 2p": -0.75, "O199 1s": -0.27, "Al179 2p": -0.58, "Al162 2p": -0.55, "Al190 2p": -0.58, "Al174 2p": -0.49, "O272 1s": -0.35, "O213 1s": -0.3, "Al171 2p": -0.32, "Al193 2p": -0.32, "O137 1s": -0.38, "O256 1s": -0.26}}], "agreement_of_the_functionals_on_the_changes": {"margin": 0.1, "all methods": {"on_each_atom's_sign": {"agree": 2, "disagree": 0}, "on_each_pair's_order": {"agree": 1, "disagree": 0}}, "r²SCAN against HSE06": {"on_each_atom's_sign": {"agree": 2, "disagree": 0}, "on_each_pair's_order": {"agree": 1, "disagree": 0}, "mean_difference": 0.015, "mean_absolute_difference_as_percent_of_the_mean_size": 1.2, "mean_absolute_difference_in_changes_between_atoms_as_percent_of_their_mean_size": 6.7}, "PBEsol against HSE06": {"on_each_atom's_sign": {"agree": 2, "disagree": 0}, "on_each_pair's_order": {"agree": 1, "disagree": 0}, "mean_difference": 0.11, "mean_absolute_difference_as_percent_of_the_mean_size": 9.0, "mean_absolute_difference_in_changes_between_atoms_as_percent_of_their_mean_size": 0.0}}, "median minutes for one hole on 32 CPUs, with each functional starting from the last one's orbitals": {"PBEsol": 6.5, "r²SCAN": 5.8, "HSE06": 56.4}, "run_times": ["single points of the ground state in VASP, in PBEsol, then r²SCAN, then HSE06, 2 runs (273 atoms): 4,972 to 5,150 s each on 32 vCPUs (AMD EPYC).", "single points with a core hole in VASP, in PBEsol, then r²SCAN, then HSE06, 14 runs (273 atoms): 2,597 to 10,407 s each on 32 vCPUs (AMD EPYC, Intel Xeon)."]}